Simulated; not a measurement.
{"formula": "KVHBP2O9", "space_group": "P-1", "property": "orbital make-up of the electronic states", "method": {"name": "r²SCAN+U (U = 1 eV on V), with Löwdin's projections of the states", "program": "our DFT code", "known_error": "In our tests on eleven compounds of Cr to Ni, VASP's U, which acts on other orbitals than our DFT code's, gave the d states 1 to 9 points more of the valence edge, in one made the lowest empty state another band's, and moved the d states' centre up by up to 0.4 eV and the anion's p down by up to 0.6 in the five where those were compared, while another choice of orbitals often changes a share by 10 to 60% of itself."}, "notes": ["Our DFT code projects the states on free atoms' orbitals, made orthogonal by Löwdin's method, and our own script averages over energy, so counts and shares are approximate.", "A shell's centre is the mean energy of the middle 80% of its filled states, over all its element's atoms, and its marks are the means around their 10% and 90% points. Its count includes its share of the bonds, so a formally empty shell has one too.", "Energies are from the valence-band top, and states are counted down to −12 eV, or −17 for K 3p. A shell may have gaps between its marks, so its centre is a mean and needn't be a level. Weight in a distant band can pull a mark far out, and the centre too.", "The U lowers the filled states of the shell that it acts on and raises the empty ones, so these figures depend on its size.", "The shares of the highest filled and the lowest empty state are means over any states that are degenerate with them. Those within 0.3 eV can differ, since a flatter band nearby can outweigh that state.", "The rest of the states lies in shells that aren't named, such as most elements' outer s, or in no orbital, as between the atoms. Most metals' empty p shells aren't projected on, so their neighbours' counts and shares take in part of that weight.", "The remaining notes are on the crystal's structure and ground state.", "In our tests on oxides, the gap in r²SCAN with a U missed measured ones by 0.5 eV on average, and was about as often too wide as too narrow.", "r²SCAN+U can choose the wrong magnetic order, or give one to a crystal that really has none."], "caution": "Some of these results are doubtful; see the notes after them.", "structure": {"cell": {"a": 5.177, "b": 8.057, "c": 8.396, "alpha": 87.08, "beta": 80.22, "gamma": 86.29}, "sites": [["K", "2i", 0.2205, 0.3246, 0.1098], ["V", "2i", 0.2344, 0.8025, 0.1925], ["H", "2i", 0.0302, 0.8376, 0.4939], ["B", "2i", 0.3761, 0.7365, 0.5533], ["P", "2i", 0.2836, 0.937, 0.8143], ["P", "2i", 0.3012, 0.4204, 0.6977], ["O", "2i", 0.0097, 0.9965, 0.7811], ["O", "2i", 0.0531, 0.3562, 0.7968], ["O", "2i", 0.2074, 0.8103, 0.4413], ["O", "2i", 0.2288, 0.6046, 0.6521], ["O", "2i", 0.2586, 0.8013, 0.9497], ["O", "2i", 0.3745, 0.3254, 0.5383], ["O", "2i", 0.4395, 0.0794, 0.8506], ["O", "2i", 0.445, 0.857, 0.6598], ["O", "2i", 0.4713, 0.5905, 0.2071]], "relaxed_in": "r²SCAN+U (U = 1 eV on V)", "starting_structure": "a measured one from the Crystallography Open Database"}, "values": {"filled_shells": {"K 3p": {"electrons_per_atom": 6.0, "centre_eV": -12.55, "lower_mark_eV": -12.6, "upper_mark_eV": -12.5}, "V 3d": {"electrons_per_atom": 3.0, "centre_eV": -2.25, "lower_mark_eV": -6.9, "upper_mark_eV": -0.1}, "H 1s": {"electrons_per_atom": 0.3, "centre_eV": -8.33, "lower_mark_eV": -9.7, "upper_mark_eV": -5.1}, "B 2p": {"electrons_per_atom": 1.1, "centre_eV": -8.32, "lower_mark_eV": -10.6, "upper_mark_eV": -5.1}, "P 3p": {"electrons_per_atom": 1.1, "centre_eV": -6.93, "lower_mark_eV": -9.6, "upper_mark_eV": -4.1}, "O 2p": {"electrons_per_atom": 5.0, "centre_eV": -4.67, "lower_mark_eV": -8.8, "upper_mark_eV": -2.3}}, "shares_within_0.3_eV_of_the_valence_band_top_percent": {"V 3d": 75, "O 2p": 22, "P 3p": 1, "the rest": 2}, "shares_within_0.3_eV_of_the_conduction_band_bottom_percent": {"V 3d": 86, "O 2p": 11, "P 3p": 1, "the rest": 2}, "shares_of_the_highest_filled_state_percent": {"V 3d": 68, "O 2p": 30, "the rest": 2}, "shares_of_the_lowest_empty_state_percent": {"V 3d": 89, "O 2p": 7, "P 3p": 2, "the rest": 2}, "other_spins_edge_below_the_valence_band_top_eV": 1.79, "other_spins_edge_above_the_conduction_band_bottom_eV": 1.31, "top_and_bottom_have_opposite_spins": false}, "ground_state": {"method": "r²SCAN+U", "program": "our DFT code", "energy_above_hull_meV_per_atom": 0, "magnetic_order": "ferromagnetic", "kind_of_order_is_decided_in_this_method": false}, "notes_on_the_results": {"notes": ["What a shell has below the lowest energy that is counted, as in the 2s bands of N, O and F, is left out, so its count can be short. That limit may run through a band here, so the marks and centres of B 2p may depend on it.", "The highest energy at which K 3p holds most of the states is −12.45 eV, and the next band begins 0.45 eV above that.", "The remaining notes are on the crystal's structure and ground state.", "The magnetic order is undecided, since the lowest states are too close to rank with confidence.", "The electrons with a U may settle in several states, and this is the lowest that a search found in this cell."]}, "run_times": {"this_property": ["Our DFT code, r²SCAN+U single point with density of states (30 atoms, 45 k-points, 539-point k-mesh for the density of states, spin-polarised): 2.3 min on 16 vCPUs (AMD EPYC)."]}}